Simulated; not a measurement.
{"formula": "AgPO3", "space_group": "P2_1/c", "property": "point defect", "of": {"defect": "S on O's site", "site": ["O", "4e", 0.1174, 0.4928, 0.6679]}, "method": {"name": "HSE06 supercell at one k-point, with the atoms held where r²SCAN left them after a search in PBEsol, and corrected for its size", "program": "VASP 6.6.1, with our DFT code for the band gap and the permittivities, and pydefect 0.10.1 for the correction"}, "notes": ["An electron that might trap itself beside it wasn't sought.", "The remaining notes are on the crystal's structure and ground state.", "A crystal with this formula and space group has been made, but this one began from another, predicted structure, and needn't have the same arrangement of atoms.", "r²SCAN puts Cu's and Ag's filled d levels too high, so such a compound's gap is typically 0.8 to 1.5 eV too narrow, and can close."], "caution": "Some of these results are doubtful; see the notes after them.", "values": {"stable_charges": null, "transition_levels": null}, "structure": {"cell": {"a": 5.825, "b": 4.278, "c": 11.272, "beta": 109.72}, "sites": [["Ag", "4e", 0.1685, 0.139, 0.4222], ["P", "4e", 0.3563, 0.6277, 0.6709], ["O", "4e", 0.1174, 0.4928, 0.6679], ["O", "4e", 0.4335, 0.6309, 0.2868], ["O", "4e", 0.3842, 0.7256, 0.0565]], "relaxed_in": "r²SCAN", "starting_structure": "a calculated one from the Alexandria database"}, "ground_state": {"method": "r²SCAN", "program": "our DFT code", "energy_above_hull_meV_per_atom": 14, "magnetic_order": "none"}, "notes_on_the_results": {"notes": ["Charges from +2 to −2 were calculated, in a supercell of 80 atoms whose images lie 10.4 Å apart. There, at one mean-value k-point, away from Γ, VASP relaxed 16 defect structures with PBEsol, and then, with r²SCAN, the best at each charge that the defect held. A relaxation stops, often at its first step in the second functional, once it is predicted to gain under 4 meV more in the first or 8 meV in the second, and that gain is counted. One that runs out of steps may have up to 50 meV left. The size correction (after Kumagai and Oba) uses a static permittivity of 7.1 to 10.5 by axis. Of three sites it is on the one that is lowest at a charge of 0, by 0.44 and 1.35 eV in PBEsol. Its other charges were started only there, and on another site its levels may differ.", "VASP then ran HSE06 on two of the defect's structures and on the perfect cell, with the atoms held. Those are the states that were stable in r²SCAN or might become so, and the hybrid hasn't tested any other charge. The valence-band top is the perfect cell's highest level, moved by r²SCAN's step from its k-point to the true top, and the gap of 3.8 eV is HSE06's by our DFT code.", "Its levels in HSE06 aren't settled, since the study in r²SCAN, with self-interaction taken out, traps a hole on it, and the hybrid binds it less than that study does, and by under 0.6 eV if at all, on a structure from that study.", "Counting from the valence-band top, the study from r²SCAN's energies, in the same gap, has (+1/0) at 0.80 eV. That study's energy at a charge of +1 isn't plain r²SCAN's, whose self-interaction tends to spread a carrier. The trapped hole's energy is taken from its orbital, as calculated in the same structure without that carrier. Not all of that study's levels are settled.", "These further numbers aren't settled. By HSE06's own states, at +1 and 0, (+1/0) lies 0.23 eV above the valence-band top.", "The remaining notes are on the crystal's structure and ground state.", "The crystal's relaxation moved far from the starting structure.", "The crystal lies 14 meV per atom above another structure of this formula, a measured one (COD 2229539) in space group P2_1/c too but with its atoms arranged differently."], "on_the_method": {"known_error": "This sort of defect wasn't checked systematically, but donors' levels deeper than 0.1 eV were 0.3 eV from measured ones on average, and anion vacancies' 0.5 eV."}}, "run_times": {"this_property": ["Our DFT code, r²SCAN single point (20 atoms, 36 k-points): 13 s on 4 vCPUs (Intel Xeon).", "Our DFT code, r²SCAN single point (20 atoms, 150 k-points): 10 s on 16 vCPUs (Intel Xeon).", "Our DFT code, HSE06 single point (20 atoms, 40 k-points): 70 s on 16 vCPUs (Intel Xeon).", "Our DFT code, r²SCAN single point with band energies (20 atoms, 80 k-points, bands at 4 k-points): 25 s on 4 vCPUs (Intel Xeon).", "Our DFT code, r²SCAN DFPT Γ-point phonons, permittivity and Born charges with their ground state (20 atoms, 60 k-points, further k-points of its own for the field's response): 87 s on 16 vCPUs (Intel Xeon).", "pydefect, finite-size charge corrections, 19 runs: 1 to 4 s each on 4 vCPUs, summing to 38 s.", "Its runs, timed or not, include those on the perfect crystal, and the semilocal search for the defect's structures."]}}